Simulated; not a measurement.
{"formula": "PdCu3Al2", "space_group": "Fddd", "property": "orbital make-up of the electronic states", "method": {"name": "r²SCAN, with Löwdin's projections of the states", "program": "our DFT code", "known_error": "In our tests on 61 crystals, our DFT code and VASP agreed within 0.05 eV on a centre and 1 point on a share nine times in ten, but another choice of orbitals often changes a share by 10 to 60% of itself, and typically moves a centre by 0.1 eV, or by 0.3 for an early metal's d and 0.7 for a metal's p."}, "notes": ["Our DFT code projects the states on free atoms' orbitals, made orthogonal by Löwdin's method, and our own script averages over energy, so counts and shares are approximate.", "A shell's centre is the mean energy of the middle 80% of its filled states, over all its element's atoms, and its marks are the means around their 10% and 90% points. Its count includes its share of the bonds, so a formally empty shell has one too.", "Energies are from the Fermi level, and states are counted down to −12 eV, or −17 for Al 3p. A shell may have gaps between its marks, so its centre is a mean and needn't be a level. Weight in a distant band can pull a mark far out, and the centre too.", "Densities of states are of both spins, and are converged to about 5%, except beside narrow peaks and in dips. Those at the Fermi level are averaged over about 0.1 eV, so beside a steep edge they take in its tail.", "The rest of the states lies in shells that aren't named, such as most elements' outer s, or in no orbital, as between the atoms. Most metals' empty p shells aren't projected on, so their neighbours' counts and shares take in part of that weight."], "values": {"filled_shells": {"Pd 4d": {"electrons_per_atom": 9.4, "centre_eV": -4.0, "lower_mark_eV": -5.9, "upper_mark_eV": -2.1}, "Cu 3d": {"electrons_per_atom": 9.7, "centre_eV": -3.39, "lower_mark_eV": -4.8, "upper_mark_eV": -2.2}, "Al 3p": {"electrons_per_atom": 2.5, "centre_eV": -4.15, "lower_mark_eV": -7.8, "upper_mark_eV": -0.7}}, "states_at_the_fermi_level_per_eV_per_atom": 0.27, "mean_states_per_eV_per_atom_in_ranges_from_the_fermi_level": {"−1.5 to 0 eV": 0.33, "−0.3 to 0 eV": 0.33, "0 to 0.3 eV": 0.24, "0 to 1.5 eV": 0.22}, "shares_at_the_fermi_level_percent": {"Al 3p": 41, "Cu 3d": 16, "Pd 4d": 12, "the rest": 32}, "states_at_the_fermi_level_per_eV_per_atom_of_its_element": {"Pd 4d": 0.19, "Cu 3d": 0.084, "Al 3p": 0.33}}, "structure": {"origin_choice": 2, "cell": {"a": 5.166, "b": 7.784, "c": 15.377}, "sites": [["Pd", "8a", 0.125, 0.125, 0.125], ["Cu", "8b", 0.125, 0.125, 0.625], ["Cu", "16g", 0.125, 0.125, 0.4652], ["Al", "16g", 0.125, 0.125, 0.299]], "relaxed_in": "r²SCAN", "starting_structure": "a calculated one from the Alexandria database"}, "ground_state": {"method": "r²SCAN", "program": "our DFT code", "energy_above_hull_meV_per_atom": 58, "magnetic_order": "none"}, "notes_on_the_results": {"notes": ["Within 1.5 eV of the Fermi level the density of states, per eV and atom and averaged over about 0.1 eV, is highest (0.39) at the lower end of that range. Within 1.5 eV of the Fermi level it is lowest (0.18) at +0.65 eV."]}, "run_times": {"this_property": ["Our DFT code, r²SCAN single point with density of states (12 atoms, 9×9×9 k-mesh, 16×16×16 k-mesh for the density of states): 73 s on 16 vCPUs (Intel Xeon)."]}}